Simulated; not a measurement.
{"formula": "Y2CrO6", "space_group": "C2/c", "property": "surface energy and band edges", "of": {"face": "(2 0 -1)", "termination": "2 O, with O at 0.29 Å beneath it as cut"}, "method": {"name": "r²SCAN on a slab, with HSE06 for the band edges that are marked so", "program": "dft", "known_error": "In our tests on ten faces, ionisation energies were on average 0.4 eV off in HSE06 and 0.8 in r²SCAN, and up to 1.1 and 1.7 too low (MgO), and seven faces' affinities 0.3 and 0.4 eV off on average, and up to 0.9 and 1.2; the surface energy is untested."}, "notes": ["The band edges are the crystal's own, and leave out the face's states in the gap.", "The cut breaks 21.3 Y–O (2.31 to 2.86 Å) bonds per nm², for the two new faces together.", "The slab is bare and stoichiometric. A learned potential (PET-OMat) chose its cut and starting positions, from which r²SCAN relaxed it, with its middle held. A reconstruction may have been missed.", "The remaining notes are on the crystal's structure and ground state.", "The gap in r²SCAN is typically 20 to 30% too narrow, by our tests."], "structure": {"cell": {"a": 13.301, "b": 4.316, "c": 8.108, "beta": 108.49}, "sites": [["Y", "8f", 0.175, 0.0115, 0.0861], ["Cr", "4e", 0, 0.4571, 0.25], ["O", "8f", -0.0007, 0.2299, 0.4126], ["O", "8f", 0.1051, 0.3263, 0.8062], ["O", "8f", 0.2408, 0.4699, 0.6216]], "relaxed_in": "r²SCAN", "starting_structure": "a calculated one from the Open Quantum Materials Database", "slab": {"atoms": 54, "thickness_A": 17.6, "surface_cell": {"a": 4.32, "b": 8.97, "gamma": 76.1}}}, "values": {"surface_energy_J_per_m2": 0.68, "ionisation_energy_eV": 7.13, "electron_affinity_eV": 5.04, "ionisation_energy_hse06_eV": 7.83, "electron_affinity_hse06_eV": 4.69, "gap_at_face_eV": 1.72, "filled_surface_states_above_valence_top_eV": 0.36, "tensile_surface_stress_averaged_over_directions_N_per_m": 2.6, "outer_atoms_move_out_from_slab_middle_A": {"O": {"least": 0.01, "greatest": 0.18}}}, "ground_state": {"method": "r²SCAN", "program": "dft", "energy_above_hull_meV_per_atom": 0, "magnetic_order": "none"}, "run_times": {"this_property": ["The learned potential PET-OMat, first guess at the structure, which DFT may not use (18 atoms): 10 s on 4 vCPUs (AMD EPYC).", "The learned potential PET-OMat, screening and relaxations of candidate slabs, 4 runs (at most 128 atoms): from 1.8 min (1 face) to 13 min (13 faces) on 16 vCPUs (AMD EPYC), summing to 21 min.", "r²SCAN relaxation in a fixed cell, 7 runs (cell with vacuum): from 21 s (36 atoms, 12 k-points, 7 steps) to 58 s (90 atoms, 6 k-points, 9 steps) on 16 vCPUs (AMD EPYC), summing to 3.8 min.", "r²SCAN single point, 8 runs (cell with vacuum): from 11 s (36 atoms, 15 k-points) to 29 s (90 atoms, 9 k-points) on 16 vCPUs (AMD EPYC), summing to 2.4 min.", "r²SCAN single point, 5 runs: from 14 s to 21 s (both of those: 36 atoms, 6 k-points, cell with vacuum) on 4 vCPUs (AMD EPYC), summing to 87 s.", "r²SCAN single point with band energies, 3 runs (cell with vacuum): from 41 s (54 atoms, 15 k-points, bands at 35 k-points) to 69 s (90 atoms, 9 k-points, bands at 20 k-points) on 16 vCPUs (AMD EPYC), summing to 2.6 min.", "r²SCAN single point with band energies, 2 runs (18 atoms, bands at 1 k-point): 8 s (36 k-points) and 11 s (60 k-points) on 4 vCPUs (AMD EPYC).", "HSE06 single point with band energies (18 atoms, 60 k-points, bands at 2 k-points): 24 s on 16 vCPUs (AMD EPYC).", "HSE06 single point, 3 runs (cell with vacuum): from 35 s (36 atoms, 6 k-points) to 74 s (54 atoms, 4 k-points) on 16 vCPUs (AMD EPYC), summing to 2.5 min.", "Together these used 8.8 vCPU-hours.", "These runs were for 4 cuts of its faces together."]}}